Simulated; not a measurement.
{"property": "hyperfine couplings of a paramagnetic defect, as ESR and ENDOR would see them", "host": "3C-SiC", "formula": "SiC", "defect": "B on a site of C", "symbol": "B_C", "charge": 0, "spin_S": "1/2", "method": "Every coupling is calculated by DFT, and not measured, in the plane-wave PAW program VASP 6.6.1 (a patched build), with the tensors as in Szász, Hornos, Marsman and Gali (Phys. Rev. B 88, 075202). Each is under its method's name: the screened hybrid HSE06; DD-PBE0, an unscreened hybrid with a share of 1/ε∞ = 0.153 of exact exchange (with ε∞ from r²SCAN in our DFT code); the meta-GGA r²SCAN; or the GGA PBEsol. With less exact exchange a trapped carrier tends to spread further. The cell has 216 sites, on r²SCAN's lattice from our DFT code, with the Γ point alone, a cutoff of 400 eV and the PAW files B, C and Si_GW. The starting structure and the spin came from an earlier search over sites, shapes and spins, in r²SCAN and HSE06 in our DFT code. That state was first relaxed more tightly in HSE06 in that program. HSE06 relaxed it at that spin, aiming at forces under 0.05 eV/Å. Each method was then made self-consistent at that one structure and spin, from HSE06's orbitals. The contact term includes VASP's perturbative term for the core's polarisation at B and C, which VASP finds with a GGA's potential in every method. It leaves out the frozen core's polarisation at Si. The calculation is scalar-relativistic, with no spin–orbit coupling, and so has no g shift and no orbital term. It has no vibrations either. Nuclear spins, moments and abundances are from EasySpin's table, after Stone (IAEA INDC(NDS)-0658 and 0650).", "lab_check": "For nuclei other than transition-metal guests' own, the method passed its check against 73 measured couplings of 45 centres: HSE06's median error in a coupling's size was 7%, with 65 within 30%. DD-PBE0's was 7%, r²SCAN's 10% and PBEsol's 19%. HSE06's median error in 16 measured quadrupole couplings' sizes was 8%, and 58 of 71 centres had the point group of their source's model. Signs weren't checked, and many of the measured values were read from abstracts or from others' tables. Another 8 measured centres have no finished calculation.", "known_error": "In tests in HSE06 on a few centres, the largest coupling of the atom with the most spin changed by up to 7% in a cell twice as large (5 centres, in SiC, AlN, Si₃N₄ and HfO₂), by up to 3% with a higher cutoff and finer grids (9 centres), and by under 1% when relaxed further (10). In the first two of those tests, weaker couplings changed by up to 11% and 6%. All of those were at the Γ point. For five more centres in smaller cells of InGaZnO₄, In₂O₃ and ZnO, three of them at a mean-value point, the higher cutoff and finer grids changed none by over 4%. In narrower gaps the spin reaches further, and the errors are larger: for Se⁺ in Si, in PBEsol, 512 sites on a mesh changed the nearest Si's coupling by about 20%, and a weaker one by over a factor of two. Each PAW file was tested on a few small radicals or free ions, against all-electron X2C in PySCF in the same functional, with the coupling's operator by our own code. Each isotope below has VASP's error in a for the worst test with s-like spin, and for the worst with pure p or d spin, whose a comes from polarisation alone, where there was such a test. Those errors are percentages of the all-electron HSE06 value, and a positive one lies on the side away from zero. With p or d spin, much of r²SCAN's and PBEsol's difference from HSE06 in a is this error in the core's treatment, so b and the atoms' spins compare the functionals more fairly. The field gradients weren't tested in that way. Quadrupole couplings of B, Zn, Ga, Ge and In may be somewhat off. Searching 61 defects again, with three times the random moves, found a lower state at 7 of their 183 stable charges (4%).", "definitions": "Couplings are for H = S·A·I, with the state's whole spin S, and include the sign of the isotope's magnetic moment. The isotropic part a is the contact term. The axial part b is half of the dipolar principal value of largest size, so an axial tensor has a + 2b along its axis and a − b across it. At g = 2, 28.0 MHz splits a line by 1 mT. Vzz is the electric field gradient's principal value of largest size, and η is |Vxx − Vyy|/|Vzz|. In the methods other than HSE06, b and Vzz are from the principal values whose axes lie nearest to HSE06's. An atom's spin is the net spin, in electrons, of all the space that is nearer to it than to any other atom, so a vacancy's is shared among its neighbours. The parts by angular momentum are those within its PAW sphere, which misses much of a diffuse orbital and can take in some of a neighbour's. Places are in Å from the defect's middle. They and the axes are in the Cartesian frame of the primitive cell below. A small v is a vacancy.", "notes": ["No mesh was run in this host to show the one k-point's error. In most centres in 4H-SiC a mesh moves some shell's coupling by over a tenth in PBEsol, so some here are probably as rough."], "structure_in_HSE06": {"in_words": "One B lies on a 4-fold site of C, with 4 Si at 1.93 to 2.03 Å.", "atoms_as_element_x_y_z_spin": ["B 0.00 0.00 0.00 0.33", "Si 1.07 -1.07 1.19 0.01", "Si 1.07 1.19 -1.07 0.01", "Si -1.19 -1.07 -1.07 0.01", "Si -1.17 1.17 1.17 0.14"]}, "spin_on_all_atoms_by_element": {"HSE06": {"B": 0.33, "C": 0.45, "Si": 0.22}, "DD-PBE0": {"B": 0.31, "C": 0.48, "Si": 0.22}, "r²SCAN": {"B": 0.3, "C": 0.52, "Si": 0.19}, "PBEsol": {"B": 0.24, "C": 0.55, "Si": 0.21}}, "isotopes": {"¹¹B": {"I": "3/2", "γ/2π_MHz/T": 13.663, "Q_barn": 0.04059, "natural_abundance_percent": 80.1, "tests_on_radicals": {"with s-like spin": {"all_electron_a_in_HSE06_MHz": 375, "VASP's_error_percent": {"HSE06": 1, "r²SCAN": 2, "PBEsol": 4}}, "with pure p spin": {"all_electron_a_in_HSE06_MHz": -22.0, "VASP's_error_percent": {"HSE06": 99, "r²SCAN": -81, "PBEsol": 5}}, "VASP's_error_in_b_in_HSE06_percent": 2}}, "²⁹Si": {"I": "1/2", "γ/2π_MHz/T": -8.465, "natural_abundance_percent": 4.6832, "tests_on_radicals": {"with s-like spin": {"all_electron_a_in_HSE06_MHz": -416, "VASP's_error_percent": {"HSE06": 1, "r²SCAN": -5, "PBEsol": 2}}, "with pure p spin": {"all_electron_a_in_HSE06_MHz": -145, "VASP's_error_percent": {"HSE06": 3, "r²SCAN": -15, "PBEsol": 8}}, "VASP's_error_in_b_in_HSE06_percent": -1}}, "¹³C": {"I": "1/2", "γ/2π_MHz/T": 10.708, "natural_abundance_percent": 1.07, "tests_on_radicals": {"with s-like spin": {"all_electron_a_in_HSE06_MHz": 288, "VASP's_error_percent": {"HSE06": 1, "r²SCAN": 9, "PBEsol": 5}}, "with pure p spin": {"all_electron_a_in_HSE06_MHz": 83.2, "VASP's_error_percent": {"HSE06": 5, "r²SCAN": 40, "PBEsol": 19}}, "VASP's_error_in_b_in_HSE06_percent": 3}}}, "about_the_shells": "No symmetry was imposed on the runs. The approximate point group has those of the crystal's operations that keep the nearby atoms within 0.07 Å (0.2 Å in a flexible network, if its bonds match), and the main spins and their couplings within 15%, in HSE06 or on a mesh if one was run. Spins and tensors are averaged over it, since the supercell and its k-point often have less symmetry than the defect. Where they split like nuclei by more than that, the group found is too low. A shell is the nuclei of one element that lie about as far from the defect's middle and whose principal values match within about 5% of the largest, by symmetry or by chance. Its values are their mean, and its place, neighbours and axis are those of one of them. Only the defect's own atoms, those with the most spin and the most strongly coupled are given, and none that lies nearly as close to the defect's image in the next cell. The values are for one frozen structure, whose spin can be gathered on fewer atoms than ESR finds. A real centre that hops or tunnels between like distortions shows their average, and one on another of the host's sites may differ.", "approximate_point_group": "C3v", "shells": [{"nucleus": "¹¹B", "count": 1, "role": "the defect's own and the one with the most spin in HSE06", "place_Å": "0.00 0.00 0.00", "neighbours": "4 Si at 1.93 to 2.03 Å", "spin_on_each_atom": {"HSE06": 0.332, "DD-PBE0": 0.308, "r²SCAN": 0.296, "PBEsol": 0.244}, "spin_in_its_sphere_in_HSE06": {"s": 0.009, "p": 0.187}, "isotropic_a_MHz": {"DD-PBE0": 9.25, "r²SCAN": 30.7}, "core's_part_of_a_in_HSE06_MHz": -29.7, "axial_b_MHz": {"HSE06": 23.2, "DD-PBE0": 21.6, "r²SCAN": 21.2, "PBEsol": 16.6}, "principal_values_in_HSE06_MHz": [55.0, -14.5, -14.5], "axis_of_b_in_HSE06": "-0.58 0.58 0.58", "quadrupole_coupling_eQVzz/h_MHz": {"HSE06": 2.33, "DD-PBE0": 2.17, "r²SCAN": 2.05, "PBEsol": 1.74}, "η_in_HSE06": 0.0}, {"nucleus": "²⁹Si", "count": 1, "place_Å": "-1.17 1.17 1.17", "from_the_nearest_atom_with_the_most_spin_Å": 2.03, "neighbours": "3 C at 1.87 to 1.88 Å and 1 B at 2.03 Å", "spin_on_each_atom": {"HSE06": 0.138, "DD-PBE0": 0.126, "r²SCAN": 0.115, "PBEsol": 0.099}, "spin_in_its_sphere_in_HSE06": {"s": 0.007, "p": 0.078, "d": 0.016}, "isotropic_a_MHz": {"DD-PBE0": -43.5, "r²SCAN": -48.1}, "axial_b_MHz": {"HSE06": -28.3, "DD-PBE0": -25.7, "r²SCAN": -23.7, "PBEsol": -19.5}, "principal_values_in_HSE06_MHz": [-104, -19.6, -19.6], "axis_of_b_in_HSE06": "-0.58 0.58 0.58"}, {"nucleus": "¹³C", "count": 3, "place_Å": "2.15 -2.15 0.05", "from_the_nearest_atom_with_the_most_spin_Å": 3.04, "neighbours": "4 Si at 1.88 to 1.91 Å", "spin_on_each_atom": {"HSE06": 0.052, "DD-PBE0": 0.053, "r²SCAN": 0.054, "PBEsol": 0.051}, "spin_in_its_sphere_in_HSE06": {"s": 0.003, "p": 0.031}, "isotropic_a_MHz": {"DD-PBE0": 9.37, "r²SCAN": 13.6}, "core's_part_of_a_in_HSE06_MHz": -6.29, "axial_b_MHz": {"HSE06": 5.72, "DD-PBE0": 5.76, "r²SCAN": 5.96, "PBEsol": 5.38}, "principal_values_in_HSE06_MHz": [22.3, 5.2, 5.04], "axis_of_b_in_HSE06": "-0.67 0.67 0.33"}, {"nucleus": "¹³C", "count": 3, "place_Å": "-0.03 2.22 2.22", "from_the_nearest_atom_with_the_most_spin_Å": 3.15, "neighbours": "4 Si at 1.88 to 1.90 Å", "spin_on_each_atom": {"HSE06": 0.05, "DD-PBE0": 0.05, "r²SCAN": 0.05, "PBEsol": 0.046}, "spin_in_its_sphere_in_HSE06": {"s": 0.002, "p": 0.03}, "isotropic_a_MHz": {"DD-PBE0": 8.45, "r²SCAN": 12.7}, "core's_part_of_a_in_HSE06_MHz": -6.06, "axial_b_MHz": {"HSE06": 5.64, "DD-PBE0": 5.56, "r²SCAN": 5.62, "PBEsol": 5.02}, "principal_values_in_HSE06_MHz": [21.0, 4.23, 3.93], "axis_of_b_in_HSE06": "-0.17 0.70 0.70"}, {"nucleus": "²⁹Si", "count": 3, "place_Å": "1.07 -1.07 1.19", "from_the_nearest_atom_with_the_most_spin_Å": 1.93, "neighbours": "3 C at 1.89 to 1.91 Å and 1 B at 1.93 Å", "spin_on_each_atom": {"HSE06": 0.013, "DD-PBE0": 0.013, "r²SCAN": 0.01, "PBEsol": 0.014}, "spin_in_its_sphere_in_HSE06": {"s": -0.001, "p": 0.002, "d": 0.007}, "isotropic_a_MHz": {"DD-PBE0": 13.2, "r²SCAN": 14.8}, "axial_b_MHz": {"HSE06": -2.38, "DD-PBE0": -2.23, "r²SCAN": -1.99, "PBEsol": -1.85}, "principal_values_in_HSE06_MHz": [17.8, 16.5, 9.98], "axis_of_b_in_HSE06": "-0.59 0.59 -0.55"}, {"nucleus": "²⁹Si", "count": 3, "place_Å": "-3.32 1.13 3.32", "from_the_nearest_atom_with_the_most_spin_Å": 4.82, "neighbours": "4 C at 1.88 to 1.90 Å", "spin_on_each_atom": {"HSE06": 0.01, "DD-PBE0": 0.01, "r²SCAN": 0.01, "PBEsol": 0.01}, "spin_in_its_sphere_in_HSE06": {"s": 0.001, "p": 0.006, "d": 0.003}, "isotropic_a_MHz": {"DD-PBE0": -2.91, "r²SCAN": -3.19}, "axial_b_MHz": {"HSE06": -2.56, "DD-PBE0": -2.54, "r²SCAN": -2.44, "PBEsol": -2.29}, "principal_values_in_HSE06_MHz": [-8.34, -0.76, -0.55], "axis_of_b_in_HSE06": "0.58 -0.57 -0.58"}, {"nucleus": "¹³C", "count": 3, "place_Å": "-0.04 4.40 4.40", "from_the_nearest_atom_with_the_most_spin_Å": 6.22, "neighbours": "4 Si at 1.88 to 1.89 Å", "spin_on_each_atom": {"HSE06": 0.012, "DD-PBE0": 0.012, "r²SCAN": 0.013, "PBEsol": 0.013}, "spin_in_its_sphere_in_HSE06": {"s": 0.001, "p": 0.007}, "isotropic_a_MHz": {"DD-PBE0": 2.3, "r²SCAN": 3.42}, "core's_part_of_a_in_HSE06_MHz": -1.44, "axial_b_MHz": {"HSE06": 1.36, "DD-PBE0": 1.41, "r²SCAN": 1.52, "PBEsol": 1.47}, "principal_values_in_HSE06_MHz": [5.3, 1.24, 1.2], "axis_of_b_in_HSE06": "0.12 0.70 0.70"}, {"nucleus": "²⁹Si", "count": 3, "place_Å": "1.04 -3.22 -1.04", "from_the_nearest_atom_with_the_most_spin_Å": 3.54, "neighbours": "4 C at 1.89 Å", "spin_on_each_atom": {"HSE06": -0.001, "DD-PBE0": -0.001, "r²SCAN": -0.001, "PBEsol": 0.0}, "spin_in_its_sphere_in_HSE06": {"p": -0.001, "d": 0.001}, "isotropic_a_MHz": {"DD-PBE0": 4.12, "r²SCAN": 5.1}, "axial_b_MHz": {"HSE06": -0.2, "DD-PBE0": -0.18, "r²SCAN": -0.21, "PBEsol": -0.15}, "principal_values_in_HSE06_MHz": [4.6, 4.36, 3.87], "axis_of_b_in_HSE06": "-0.24 0.94 0.24"}], "agreement_between_methods": {"about": "Each is against HSE06. The overlap is 1 − Σ|s − s′|/Σ(|s| + |s′|) over all atoms, and is 1 where their spins are the same. The counts and the mean are over the shells above that have a principal value of 5 MHz or more in HSE06, and the mean is of the changes' sizes, in the principal value whose axis lies nearest to that of HSE06's largest.", "DD-PBE0": {"overlap_of_the_atoms'_spins": 0.96, "shells_with_the_same_sign_of_a": "7 of 7", "same_strongest_shell": true, "mean_change_in_the_largest_principal_value_percent": 6}, "r²SCAN": {"overlap_of_the_atoms'_spins": 0.93, "shells_with_the_same_sign_of_a": "7 of 7", "same_strongest_shell": true, "mean_change_in_the_largest_principal_value_percent": 14}, "PBEsol": {"overlap_of_the_atoms'_spins": 0.86, "shells_with_the_same_sign_of_a": "7 of 7", "same_strongest_shell": true, "mean_change_in_the_largest_principal_value_percent": 21}}, "host_crystal": {"space_group": "F-43m", "primitive_cell_Å": ["2.1783 -2.1783 0.0000", "-2.1783 0.0000 -2.1783", "2.1783 2.1783 0.0000"], "supercell_matrix": [[-3, 0, 3], [-3, 0, -3], [-3, -6, -3]], "nearest_image_Å": 13.1}, "run_times": ["a rough start in PBEsol or PBEsol+U, an HSE06 relaxation, and the couplings in HSE06 and then in the three other methods, in VASP (216 atoms): 4,936 s on 16 vCPUs (AMD EPYC)."]}